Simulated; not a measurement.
{"formula": "Fr2VCl6", "space_group": "I4/mmm", "property": "refractive index and optical absorption", "method": {"name": "r²SCAN+U+rVV10 by independent particles, moved to HSE06's gap, without excitons, local fields, phonons or spin–orbit coupling", "program": "dft", "known_error": "We have no test on magnets, and in our tests on 54 other crystals with direct gaps over 1.2 eV, it missed the refractive index measured below the gap by 3% on average."}, "notes": ["HSE06 can hold up moments and open a false gap in a compound that is really a metal, as many with one d electron or a mixed valence are.", "The onsets share the error of HSE06's gap. In our tests on 44 magnetic insulators of 3d metals, HSE06 missed the measured gap, mostly an edge of absorption, by 0.7 eV on average, and was usually too wide.", "Coordinates of k are in the reciprocal axes of the conventional cell.", "The remaining notes are on the crystal's structure and ground state.", "Nearly all the compounds of Fr from which the hull is built are copies of like elements' compounds, so a missing competing phase is likelier than usual.", "In our tests on five chlorides and bromides, the gap in r²SCAN with a U was up to 1.5 eV too narrow.", "r²SCAN+U+rVV10 can choose the wrong magnetic order, or give one to a crystal that really has none.", "A U can give moments to a compound with one d electron that really has none, as it does the metal SrVO₃, and VO₂, whose ions really pair.", "With a U, an order of the d orbitals can distort a crystal far more than it really does."], "caution": "Some of these results are doubtful; see the notes after them.", "structure": {"cell": {"a": 7.224, "c": 10.401}, "sites": [["Fr", "4d", 0, 0.5, 0.25], ["V", "2a", 0, 0, 0], ["Cl", "4e", 0, 0, 0.2252], ["Cl", "8h", 0.2268, 0.2268, 0]], "relaxed_in": "r²SCAN+U+rVV10 (U = 1 eV on V)", "starting_structure": "a guess, made by putting other elements into another crystal's structure, with its cell estimated from like compounds, by learned potentials and a fit to DFT's volumes"}, "values": {"refractive_index_at_long_wavelengths": 1.87, "electronic_permittivity": 3.51, "refractive_index_at_589_nm": 1.96, "refractive_index_at_589_nm_by_polarisation": {"across c": 1.97, "along c": 1.93}, "birefringence_at_long_wavelengths": 0.033, "birefringence_at_589_nm": 0.042, "abbe_number": null, "onset_of_direct_absorption_at_1_per_μm_eV": 2.67, "onset_above_band_gap_eV": 0.25, "onset_of_direct_absorption_at_10_per_μm_eV": 3.26, "direct_absorption_at_589_nm_per_μm": 0, "efficiency_of_an_ideal_solar_cell_0.5_μm_thick_by_direct_absorption_percent": 6.2}, "ground_state": {"method": "r²SCAN+U+rVV10", "program": "dft", "energy_above_hull_meV_per_atom": 0, "magnetic_order": "ferromagnetic", "kind_of_order_is_decided_in_this_method": false}, "notes_on_the_results": {"notes": ["Every transition is moved up by 1.39 eV, which makes the least direct gap 2.42 eV, as in HSE06. That is also its band gap.", "The transition across r²SCAN+U+rVV10's least direct gap, at the zone-boundary point k = (0, 0, 1), is forbidden or nearly so: its Kane energy 2|p|²/m is under 0.01 eV. No transition at that point up to 3.0 eV higher has a mean Kane energy of 1 eV.", "The polarisations' onsets lie close together: their spread, from where one reaches 1 per μm to where all do, is 0.08 eV.", "Up to 9 eV, the mean ε₂, smoothed by 0.1 eV, has 7 peaks, of which the lowest in energy and the most prominent are 0.26 at 2.8 eV, 2.5 at 3.9 eV, 2.8 at 5.9 eV and 3.1 at 7.5 eV.", "The mean index rises by 0.1021 from 656 to 486 nm, for an Abbe number of 9.4, which doesn't count, since the crystal absorbs at or near those wavelengths.", "Sunlight (AM1.5G) offers 7.3 mA/cm² above the band gap of 2.42 eV, of which a film 500 nm thick on a mirror, with no reflection at its front, absorbs 3.2. With only the radiative loss of a perfect absorber with that gap, a film's efficiency would be 6.2%. That is as uncertain as the absorption near the edge.", "The shift exceeds the gap that it corrects, so the strength of the absorption near the edge is uncertain. Where that absorption is strong, the index is uncertain too, even at long wavelengths. In a magnet one shift for all transitions is crude, and those within an ion's own shell, which colour many such crystals, are missing.", "The order of its spins splits polarisations that the given structure makes alike, so the spread of the onsets is unsure, and the birefringence may owe something to that order.", "The remaining notes are on the crystal's structure and ground state.", "The crystal's relaxation began in space group Fm-3m with 9 atoms in the primitive cell, and didn't keep that symmetry.", "The magnetic order is undecided, since the lowest states are too close to rank with confidence. The spins lie 7.2 Å or more apart and hardly couple, so they would be paramagnetic at all but the lowest temperatures.", "The gap depends on the order: in r²SCAN+U+rVV10 and on the same k-points, another state, with opposed spins and no net moment, has a gap that is 0.20 eV wider."]}, "run_times": {"this_property": ["HSE06 single point with band energies (9 atoms, 3×3×3 k-mesh, bands at 5 k-points, spin-polarised): 29 s on 16 vCPUs (Intel Xeon).", "r²SCAN+U+rVV10 single point with independent-particle optics, 2 runs (9 atoms, 144 k-points, spin-polarised): 19 s (1 k-point for the optics, 20 empty bands) and 5.3 min (53 empty bands, k·p interpolation between the k-points) on 16 vCPUs.", "Together these used 97 vCPU-minutes."]}}